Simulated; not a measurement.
{"formula": "AgAu14Bi", "space_group": "P4/mmm", "property": "electric field gradients and quadrupole couplings", "method": {"name": "r²SCAN", "program": "dft", "known_error": "These runs use's own PAW data, which differ from the ground state's."}, "notes": ["Spin–orbit coupling is left out, which can move the gradients at and beside Au and Bi. In our tests it moved some heavy elements' by next to nothing, and Bi's in Bi₂Se₃ by over half."], "values": {"sites": {"Ag": {"Vzz_1e21_V_per_m2": -1.12, "asymmetry": 0.0}, "Au1": {"Vzz_1e21_V_per_m2": null}, "Au2": {"Vzz_1e21_V_per_m2": 2.47, "asymmetry": 0.0, "isotope": "197Au", "quadrupole_coupling_size_MHz": 32.6, "highest_NQR_line_MHz": 16.3}, "Au3": {"Vzz_1e21_V_per_m2": null}, "Au4": {"Vzz_1e21_V_per_m2": -7.55, "asymmetry": 0.8, "isotope": "197Au", "quadrupole_coupling_size_MHz": 99.9, "highest_NQR_line_MHz": 55.0}, "Au5": {"Vzz_1e21_V_per_m2": -3.92, "asymmetry": 0.41, "isotope": "197Au", "quadrupole_coupling_size_MHz": 51.9, "highest_NQR_line_MHz": 26.6}, "Bi": {"Vzz_1e21_V_per_m2": 4.99, "asymmetry": 0.0, "Vzz_axis": "along c", "isotope": "209Bi", "quadrupole_coupling_size_MHz": 50.9, "highest_NQR_line_MHz": 8.48}}}, "structure": {"cell": {"a": 5.951, "c": 8.244}, "sites": [["Ag", "1a", 0, 0, 0], ["Au", "1b", 0, 0, 0.5], ["Au", "1d", 0.5, 0.5, 0.5], ["Au", "2e", 0, 0.5, 0.5], ["Au", "2f", 0, 0.5, 0], ["Au", "8r", 0.2445, 0.2445, 0.2567], ["Bi", "1c", 0.5, 0.5, 0]], "relaxed_in": "r²SCAN", "starting_structure": "a calculated one from the Alexandria database"}, "ground_state": {"method": "r²SCAN", "program": "dft", "energy_above_hull_meV_per_atom": 44, "magnetic_order": "none"}, "notes_on_the_results": {"notes": ["The gradients are for atoms at rest. Vzz is the tensor's principal value of largest size. A coupling is the size of eQVzz/h, for the isotope's tabulated quadrupole moment Q (Stone, IAEA, INDC(NDS)-0833, 2021, and for Bi arXiv:2503.19488). A site's number counts its element's sites in the structure's order.", "In 10²¹ V/m², Vzz comes out as −1.07 (asymmetry 0.00) at Au1 and +1.7 (asymmetry 0.05) at Au3. That isn't given as a value, since it changes much with the k-points.", "By Löwdin's projections in the DFT code, Bi's p orbital along the axis of Vzz holds 1.12 electrons, and the two across it 1.13 each on average. These counts move charge from anions to cations, so they compare only between sites with like neighbours, and to about 0.03 electron. In our tests an imbalance of under 0.2 electron followed the gradient poorly.", "The gradient at Au2, Au4 and Au5 is less sure than the known error says. Those of linear gold(I) were 11 to 38% too small, and those of square-planar gold(III) up to 1.9 mm/s off, most of all where the measured one is near zero.", "At Ag, Au2, Au4 and Au5, a coarser mesh of k-points may change the gradient by up to a quarter, or by 0.04 × 10²¹ V/m² where it is small."]}, "run_times": {"this_property": ["r²SCAN single point with electric field gradients (16 atoms, 640 k-points): 2.8 min on 4 vCPUs (Intel Xeon).", "r²SCAN single point with electric field gradients on a coarser k-mesh as a check (16 atoms, 294 k-points): 24 s on 4 vCPUs (Intel Xeon).", "r²SCAN single point (16 atoms, 720 k-points): 47 s on 16 vCPUs (Intel Xeon).", "Together these used 25 vCPU-minutes."]}}